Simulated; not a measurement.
{"formula": "Sr3GaTi2O9", "space_group": "P-3m1", "property": "magnetic ordering temperature, exchange couplings and magnons", "method": {"name": "r²SCAN linear response, with a classical Monte Carlo", "program": "The DFT code and UppASD 6.0.2"}, "notes": ["These values belong to the calculated collinear order, which may well not be the real one, and another order would have others.", "The spins are turned slightly, with all the electrons free to relax, and the energy is mapped on E = −Σ J e·e over pairs of unit vectors, so a positive J favours parallel spins.", "The Curie–Weiss temperature is much rougher than an ordering temperature, and can have the wrong sign where couplings compete.", "A coupling's neighbours are the number of such pairs that an atom of its first site has, on average.", "An element's sites are numbered as they come in the structure.", "The remaining notes are on the crystal's structure and ground state.", "r²SCAN can give a metal moments that are too large, or that the real one lacks, and can choose the wrong order."], "caution": "Some of these results are doubtful; see the notes after them.", "values": {"curie_temperature_K": 46, "mean_field_temperature_K": 72, "curie_weiss_temperature_K": 72, "model_keeps_the_order": true, "magnon_bandwidth_meV": 598, "mean_spins_with_what_they_induce_μB": {"O1": 0.1, "O2": 0.09}, "chief_couplings": [{"pair": "O2–O2", "distance_Å": 2.75, "neighbours": 2, "J_meV": 1.79}, {"pair": "O2–O2", "distance_Å": 2.78, "neighbours": 4, "J_meV": 1.39}, {"pair": "O2–O2", "distance_Å": 3.91, "neighbours": 2, "J_meV": 0.95}, {"pair": "O2–O2", "distance_Å": 3.93, "neighbours": 1, "J_meV": 1.46}, {"pair": "O1–O2", "distance_Å": 2.75, "neighbours": 4, "J_meV": 1.97}, {"pair": "O1–O2", "distance_Å": 3.9, "neighbours": 6, "J_meV": 1.27}, {"pair": "O1–O2", "distance_Å": 4.79, "neighbours": 4, "J_meV": -0.64}, {"pair": "O1–O2", "distance_Å": 4.79, "neighbours": 8, "J_meV": -0.45}, {"pair": "O1–O1", "distance_Å": 2.76, "neighbours": 4, "J_meV": 2.1}]}, "structure": {"cell": {"a": 5.524, "c": 6.767}, "sites": [["Sr", "1a", 0, 0, 0], ["Sr", "2d", "1/3", "2/3", 0.333], ["Ga", "1b", 0, 0, 0.5], ["Ti", "2d", "1/3", "2/3", 0.8265], ["O", "3e", 0.5, 0, 0], ["O", "6i", 0.1673, 0.8327, 0.6681]], "relaxed_in": "r²SCAN", "starting_structure": "a calculated one from the Alexandria database"}, "ground_state": {"method": "r²SCAN", "program": "dft", "energy_above_hull_meV_per_atom": 42, "magnetic_order": "ferromagnetic", "kind_of_order_is_decided_in_this_method": false}, "notes_on_the_results": {"notes": ["No d or f shell in it has a moment of over 0.25 μB, so the model takes the atoms with the largest moments for its spins. Such moments needn't act as rigid spins, so its temperatures may be far off.", "An oxide or a halide without a gap is often a false metal, whose couplings can be far from the real crystal's.", "In this calculation it is a metal.", "All of one atom's couplings add up to: O1 +20.4, O2 +17.6 meV. The model fades them out between 12 and 24 Å, and each sum is of the faded ones, though the chief couplings are given whole.", "In the model this order is stable against every small turn, so no spiral, canting or other order lies lower.", "Moments this small change their size as they turn, which the model leaves out, so the temperatures may be wrong by a factor of two or more. Couplings that oppose this order cancel 48% of those that favour it. The Monte Carlo's figure is sensitive to errors in that share.", "The magnons are from linear spin-wave theory without anisotropy, and the stiffness D of ħω = Dq² is 115 meV Å². That is an exchange stiffness A of 0.22 pJ/m. But the long waves depend too much on distant couplings for that to be given as a value. The higher magnons would be broadened by the electrons' spin flips. The model holds these small moments at a fixed size, so its magnons may be far off.", "The response is on a k-mesh of 486 points, with a smearing of 0.1 eV.", "A metal's distant couplings converge slowly. In our test on 142 metals of up to 16 atoms, by the force theorem, a k-mesh 1.5 times as fine, with the couplings faded out by 36 Å, changed the mean-field temperature by a median 1%. It changed those stiffnesses and magnon speeds that we would give as values by a median 3%, and one in ten by over 14%, and it reversed the order's stability against small turns in 9 of the metals.", "The remaining notes are on the crystal's structure and ground state.", "The magnetic order is undecided, since the lowest states are too close to rank with confidence.", "The ground state's Fermi level lies about 0.3 eV below a gap of about 2.9 eV, with 1 hole between them for every 15 atoms. The crystal's carriers and moments are those of holes in its anions' p bands. A functional without exact exchange spreads such holes too far, and so can a hybrid on the same symmetric structure. A real crystal would probably trap them, on single anions or in bonds between two, and not be a magnetic metal."]}, "run_times": {"this_property": ["r²SCAN single point (15 atoms, 100 k-points, spin-polarised, light settings): 20 s on 4 vCPUs (Intel Xeon).", "r²SCAN single point with exchange couplings (15 atoms, 486 k-points, spin-polarised): 12 min on 8 vCPUs (Intel Xeon).", "UppASD, classical Heisenberg Monte Carlo temperature scan with the model's ground state and spin waves (9 spins and 13,194 couplings per cell, supercells of some thousands of spins): 7.8 min on 4 vCPUs (AMD EPYC).", "Together these used 2.1 vCPU-hours."]}}